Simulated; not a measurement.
{"formula": "Na2TeCl6", "space_group": "R-3", "property": "refractive index and optical absorption", "method": {"name": "r²SCAN+rVV10 by independent particles, moved to HSE06's gap, without excitons, local fields, phonons or spin–orbit coupling", "program": "dft", "known_error": "In our tests on 54 crystals with direct gaps over 1.2 eV, it missed the refractive index measured below the gap by 3% on average, while Abbe numbers were about a quarter too high, and absorption near the edge was often only half the measured."}, "notes": ["Local fields would lower the index and the absorption most for light polarised perpendicular to its layers. In our tests on four layered semiconductors, that index less the one within the layers was 0.2 to 0.6 too high, so a large birefringence may be half the real one, and a small one many times too small or of the wrong sign. If p, d or f levels of Te form a band edge, spin–orbit coupling mixes them, which can brighten a weak or forbidden transition, though not one that parity forbids.", "The onsets share the error of HSE06's gap. In our tests on 150 semiconductors to which it gave 1 to 4 eV, HSE06 missed the measured gap by 0.3 eV on average, and was up to about 1 eV too narrow in ionic ones.", "Coordinates of k are in the reciprocal axes of the conventional cell.", "The remaining notes are on the crystal's structure and ground state.", "The gap of a halide in r²SCAN+rVV10 is typically 25 to 35% too narrow, by our tests.", "With spin–orbit coupling a gap in r²SCAN+rVV10 is usually too narrow, so it needn't be nearer the real one than the gap without."], "caution": "Some of these results are doubtful; see the notes after them.", "structure": {"cell": {"a": 6.859, "c": 17.353}, "sites": [["Na", "6c", 0, 0, 0.3251], ["Te", "3a", 0, 0, 0], ["Cl", "18f", 0.0156, 0.3158, 0.0833]], "relaxed_in": "r²SCAN+rVV10", "starting_structure": "a calculated one, made by putting other elements into a structure from the Materials Project or the Crystallography Open Database and relaxing it with the learned potential PET-OMat"}, "values": {"refractive_index_at_long_wavelengths": 2.0, "electronic_permittivity": 4.02, "refractive_index_at_589_nm": 2.11, "refractive_index_at_589_nm_by_polarisation": {"across c": 2.12, "along c": 2.1}, "birefringence_at_long_wavelengths": 0.023, "birefringence_at_589_nm": 0.019, "abbe_number": 12, "onset_of_direct_absorption_at_1_per_μm_eV": 3.86, "onset_above_band_gap_eV": 0.01, "onset_of_direct_absorption_at_10_per_μm_eV": 3.93, "direct_absorption_at_589_nm_per_μm": 0, "efficiency_of_an_ideal_solar_cell_0.5_μm_thick_by_direct_absorption_percent": 0.1}, "ground_state": {"method": "r²SCAN+rVV10", "program": "dft", "energy_above_hull_meV_per_atom": 7, "magnetic_order": "none"}, "notes_on_the_results": {"notes": ["Every transition is moved up by 0.54 eV, which makes the least direct gap 3.86 eV, as in HSE06. That is also its band gap.", "The transition across r²SCAN+rVV10's least direct gap, at the zone-boundary point k = (0, 0, 1.5), is weak: its Kane energy 2|p|²/m is 0.89 eV, as a mean over polarisations (0.00 across c and 2.7 along c). The first transition at that point whose mean Kane energy is 1 eV or more lies 0.44 eV higher. But absorption is strong just above that gap, so the transition across the least direct gap doesn't describe the edge.", "The polarisations' onsets lie close together: their spread, from where one reaches 1 per μm to where all do, is 0.06 eV.", "Up to 11 eV, the mean ε₂, smoothed by 0.1 eV, has peaks of 11 at 4.2 eV and 9.0 at 6.1 eV.", "Spin–orbit coupling, which is left out, narrows the least direct gap by 0.24 eV, and may move the onsets by as much."]}, "run_times": {"this_property": ["HSE06 single point with band energies (9 atoms, 3×3×3 k-mesh, bands at 4 k-points): 12 s on 16 vCPUs (AMD EPYC).", "r²SCAN+rVV10 single point with independent-particle optics (9 atoms, 4×4×4 k-mesh, 81 bands, k·p interpolation between the k-points): 20 s on 4 vCPUs (AMD EPYC).", "r²SCAN+rVV10 single point with independent-particle optics (9 atoms, 4×4×4 k-mesh, 1 k-point for the optics, 19 empty bands): 22 s on 4 vCPUs (Intel Xeon).", "Together these used 6.0 vCPU-minutes."]}}